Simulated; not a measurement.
{"formula": "Ba2Sn2As2P", "space_group": "C2/m", "property": "electric field gradients and quadrupole couplings", "method": {"name": "r²SCAN+rVV10", "program": "dft", "known_error": "In our tests on 74 crystals, 83 quadrupole couplings of various elements lay typically 10% from the measured ones, and within 25% four times in five, though small ones can be far off."}, "notes": ["The gradients are for atoms at rest. Vzz is the tensor's principal value of largest size. A coupling is the size of eQVzz/h, for the isotope's tabulated quadrupole moment Q (Stone, IAEA, INDC(NDS)-0833, 2021).", "Spin–orbit coupling is left out, which can move the gradients at and beside Sn. In our tests it moved some heavy elements' by next to nothing, and Bi's in Bi₂Se₃ by over half."], "caution": "Some of these results are doubtful; see the notes after them.", "values": {"sites": {"Ba": {"Vzz_1e21_V_per_m2": -4.84, "asymmetry": 0.61, "isotope": "137Ba", "quadrupole_coupling_size_MHz": 27.6, "highest_NQR_line_MHz": 14.6}, "Sn": {"Vzz_1e21_V_per_m2": 4.93, "asymmetry": 0.52}, "As": {"Vzz_1e21_V_per_m2": -13.8, "asymmetry": 0.52, "Vzz_axis": "at 88° to its shortest bond (to Sn)", "isotope": "75As", "quadrupole_coupling_size_MHz": 104, "highest_NQR_line_MHz": 54.2}, "P": {"Vzz_1e21_V_per_m2": 11.0, "asymmetry": 0.27}}}, "structure": {"cell": {"a": 12.78, "b": 4.038, "c": 9.207, "beta": 119.86}, "sites": [["Ba", "4i", 0.4498, 0, 0.6969], ["Sn", "4i", 0.2301, 0, 0.1265], ["As", "4i", 0.1732, 0, 0.6495], ["P", "2a", 0, 0, 0]], "relaxed_in": "r²SCAN+rVV10", "starting_structure": "a calculated one from the Alexandria database"}, "ground_state": {"method": "r²SCAN+rVV10", "program": "dft", "energy_above_hull_meV_per_atom": 81, "magnetic_order": "none"}, "notes_on_the_results": {"notes": ["By Löwdin's projections, As's p orbital along the axis of Vzz holds 1.43 electrons, and the two across it 1.18 each on average. These counts move charge from anions to cations, so they compare only between sites with like neighbours, and to about 0.03 electron. In our tests such counts followed large changes of a gradient, but not always those of about 10%.", "At Ba, Sn and P, a coarser mesh of k-points may change the gradient by up to a quarter, or by 0.04 × 10²¹ V/m² where it is small."]}, "run_times": {"this_property": ["r²SCAN+rVV10 single point with electric field gradients, 2 runs (7 atoms): 18 s (960 k-points) and 34 s (2,100 k-points) on 16 vCPUs (Intel Xeon).", "r²SCAN+rVV10 single point (7 atoms, 432 k-points): 16 s on 16 vCPUs (Intel Xeon).", "Together these used 18 vCPU-minutes."]}}